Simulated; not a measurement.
{"property": "binding energies and charge levels of a defect pair", "host": "orthorhombic Si₂N₂O", "formula": "Si2N2O", "space_group": "Cmc2_1", "defect": "Al on a site of Si next to F on a site of O", "symbol": "Al_Si–F_O", "method": "The defects' values and the gaps are calculated by DFT, and not measured. The main ones are the hybrid HSE06's, with PBE0's and r²SCAN's beside them where those were obtained. The program is the DFT code, a plane-wave PAW code, at 420 eV, with one mean-value k-point in each supercell. In every functional the cell is held at r²SCAN's lattice, and the host's sites and the distances between them are r²SCAN's. At each charge r²SCAN relaxed many starts in the small cell (sites, bonds made or broken, spins and random moves), and the best of those in the main cell. HSE06 then relaxed the best few at the charges that might be stable, with further starts where a carrier might settle on one atom. PBE0, whose gap is wider, relaxed HSE06's lowest states again. Charged cells have Kumagai and Oba's correction (Phys. Rev. B 89, 195205), by our own code, with the static permittivity. Band edges are the perfect crystal's in the same functional, a hybrid's from a coarse mesh plus r²SCAN's change to a fine one, and they aren't shifted to the measured gap. As a check of the size, r²SCAN's lowest structures were relaxed again in the large cell. There is no spin–orbit coupling, dispersion term or vibrational energy. Each run's spin is collinear and fixed. Open shells with no net spin were tried only on dangling bonds in a covalent crystal, or where some moments had turned over by themselves. Holes on separate anions were mostly tried only with parallel spins, so their net spin is undecided.", "known_error": "Against 60 measured levels of pairs, most of them in Si and none a deep one in an oxide, this method's HSE06 missed by 0.09 eV on average and by at most 0.42, so close levels or spins may be in the wrong order, and 14 of the 60 came out metastable or at or beyond a band's edge. Against 18 measured binding energies HSE06 missed by 0.21 eV on average and by at most 0.74, nearly always binding too strongly. Other functionals' values weren't checked against measurements. Levels in wide-gap oxides and nitrides are probably less sure, since they move with the share of exact exchange. The large cell moved about 95% of r²SCAN's levels and bindings by 0.09 eV or less, though it tends to move a layered host's further. Searching 61 defects again, with three times the random moves, found a lower state in HSE06 for 5 of them, by 0.2 to 0.5 eV, and at 7 of 183 stable charges.", "definitions": "The two parts are nearest neighbours of their kinds of site, and an interstitial lies beside its partner or on an atom beside it. A binding energy is the separate parts' energy less the pair's, so it's positive where they attract. At a fixed charge the parts share it in the cheapest way that their counted states allow, which may leave a hole (h⁺) or an electron (e⁻) to the crystal. At a given Fermi level each has its own stable charge, and electrons come and go at that level. A neutral defect is the lowest of its neutral state and its charged ones with their carriers given to the crystal, at the band's edge or self-trapped. Each charge has the lowest sites, shape and spin that were found for it, so a level may join states on unlike sites. Levels are thermodynamic. Stable charges, structures and unlabelled values are HSE06's. A level at or just beyond an edge is of a localised state, and may lie inside the real gap, above all where HSE06's is too narrow. Another functional's values are for the same charges, from its own valence band, and may lie outside its own gap. They're left out where no such state was obtained in it, or its lowest isn't counted. A state isn't counted if a carrier has over 30% of its weight spread on the far half of the atoms, so shallow, hydrogen-like levels are missing, and such a donor or acceptor shows as charged across the gap. Nor is one in which the host breaks down at an extreme charge, by joining its anions with more holes than the parts bring or by further atoms leaving their sites, though most that have a milder charge's shape do count, as do most pairs with v_O at +2. Such states weren't searched in full. A state's energy is its cell's less the perfect cell's, with its electrons exchanged at the valence band's top and no reservoir for its atoms. Its nearest atoms are in Å from its middle. An atom's moment is the spin in its share of the cell, which can be a neighbour's dangling bond's. A small v is a vacancy.", "notes_with_values_in_HSE06_unless_they_name_another_method": ["Some of these results are doubtful; see the notes after them."], "band_gap_eV": {"HSE06": 6.61, "PBE0": 7.36, "r2SCAN": 5.61}, "binding_energies": {"at_fixed_charge": [{"reaction": "Al_Si(-1) + F_O(+1) → Al_Si–F_O(0)", "binding_eV": {"HSE06": 1.57, "PBE0": 1.57, "r2SCAN": 1.55, "r2SCAN_in_the_large_cell": 1.54}}, {"reaction": "Al_Si(-1) + F_O(-1) → Al_Si–F_O(-2)", "binding_eV": {"HSE06": -0.43, "PBE0": -0.43, "r2SCAN": -0.45, "r2SCAN_in_the_large_cell": -0.47}}], "by_fermi_level_in_HSE06": [{"fermi_level": "the valence band's top", "reaction": "Al_Si(+1) + F_O(+1) + 2 e⁻ → Al_Si–F_O(0)", "binding_eV": {"HSE06": 0.74}}, {"fermi_level": "mid-gap", "reaction": "Al_Si(-1) + F_O(+1) → Al_Si–F_O(0)", "binding_eV": {"HSE06": 1.57}}, {"fermi_level": "the conduction band's bottom", "reaction": "Al_Si(-1) + F_O(-1) → Al_Si–F_O(-2)", "binding_eV": {"HSE06": -0.43}}], "between_neutral_defects_in_HSE06": {"binding_eV": {"HSE06": 5.3}, "with_their_carriers_in_the_crystal": []}, "further_apart_in_r2SCAN": {"charge": 0, "about": "Some pairings beyond nearest neighbours, on the nearest pair's kinds of site, each relaxed once at its spin, with no search. A negative energy means that it's bound more strongly.", "pairings": [{"sites_apart_Å": 3.34, "energy_above_the_nearest_pair_eV": {"r2SCAN": 0.84}}, {"sites_apart_Å": 3.69, "energy_above_the_nearest_pair_eV": {"r2SCAN": 0.84}}, {"sites_apart_Å": 3.69, "energy_above_the_nearest_pair_eV": {"r2SCAN": 0.88}}, {"sites_apart_Å": 3.76, "energy_above_the_nearest_pair_eV": {"r2SCAN": 0.88}}, {"sites_apart_Å": 4.0, "energy_above_the_nearest_pair_eV": {"r2SCAN": 0.89}}]}}, "stable_charges_in_HSE06": [0, -2], "charge_transition_levels": [{"transition": "(0/-2)", "above_valence_band_eV": {"HSE06": 4.89, "PBE0": 5.27, "r2SCAN": 4.17, "r2SCAN_in_the_large_cell": 4.17}, "below_conduction_band_in_HSE06_eV": 1.72}], "levels_of_metastable_charges_between": [{"transition": "(0/-1)", "above_valence_band_eV": {"HSE06": 5.64, "r2SCAN": 4.85}, "below_conduction_band_in_HSE06_eV": 0.97}, {"transition": "(-1/-2)", "above_valence_band_eV": {"HSE06": 4.13, "r2SCAN": 3.49}, "below_conduction_band_in_HSE06_eV": 2.47}], "parts_alone": {"Al_Si": {"stable_charges_in_HSE06": [1, 0, -1], "charge_transition_levels": [{"transition": "(+1/0)", "above_valence_band_eV": {"HSE06": 0.05, "PBE0": 0.43}, "below_conduction_band_in_HSE06_eV": 6.55}, {"transition": "(0/-1)", "above_valence_band_eV": {"HSE06": 0.78, "PBE0": 1.16, "r2SCAN": 0.36, "r2SCAN_in_the_large_cell": 0.36}, "below_conduction_band_in_HSE06_eV": 5.83}]}, "F_O": {"stable_charges_in_HSE06": [1, -1], "charge_transition_levels": [{"transition": "(+1/-1)", "above_valence_band_eV": {"HSE06": 3.88, "PBE0": 4.27, "r2SCAN": 3.17, "r2SCAN_in_the_large_cell": 3.17}, "below_conduction_band_in_HSE06_eV": 2.72}], "levels_of_metastable_charges_between": [{"transition": "(+1/0)", "above_valence_band_eV": {"HSE06": 4.51, "r2SCAN": 3.77}, "below_conduction_band_in_HSE06_eV": 2.1}, {"transition": "(0/-1)", "above_valence_band_eV": {"HSE06": 3.26, "r2SCAN": 2.57}, "below_conduction_band_in_HSE06_eV": 3.35}]}}, "states": [{"method": "HSE06", "charge": 2, "stable_for_fermi_levels_eV": null, "net_spin_μB": 2, "structure": "One Al lies on a 4-fold site of Si, with 3 N at 1.78 to 1.87 Å and 1 F at 1.79 Å. One F lies on a 2-fold site of O, with 1 Si at 1.73 Å and 1 Al at 1.79 Å. Those two atoms are 1.79 Å apart. Its largest moments, in μB, are 0.73 on N and 0.66 on N.", "energy_eV": {"HSE06": -141.342}, "of_which_Kumagai_Oba_correction_eV": 0.962}, {"method": "HSE06", "charge": 1, "stable_for_fermi_levels_eV": null, "net_spin_μB": 1, "structure": "One Al lies on a 4-fold site of Si, with 3 N at 1.77 to 1.88 Å and 1 F at 1.80 Å. One F lies on a 2-fold site of O, with 1 Si at 1.72 Å and 1 Al at 1.80 Å. Those two atoms are 1.80 Å apart. Its largest moments, in μB, are 0.73 on N.", "energy_eV": {"HSE06": -141.981}, "of_which_Kumagai_Oba_correction_eV": 0.252}, {"method": "HSE06", "charge": 0, "stable_for_fermi_levels_eV": [0.0, 4.89], "net_spin_μB": 0, "structure": "One Al lies on a 4-fold site of Si, with 3 N at 1.78 to 1.79 Å and 1 F at 1.85 Å. One F lies on a 2-fold site of O, with 1 Si at 1.69 Å and 1 Al at 1.85 Å. Those two atoms are 1.85 Å apart.", "energy_eV": {"HSE06": -142.046}, "of_which_Kumagai_Oba_correction_eV": 0, "nearest_atoms": ["Al -0.90 -0.18 -0.13", "F 0.90 0.18 0.13", "Si 2.53 -0.20 -0.12", "N -1.76 1.15 0.70", "N -1.14 -0.31 -1.90", "N -1.14 -1.77 0.67"]}, {"method": "HSE06", "charge": -1, "stable_for_fermi_levels_eV": null, "net_spin_μB": 1, "structure": "One F lies between the sites, with 1 Al at 1.84 Å and 1 Si at 1.93 Å. One Al lies on a 4-fold site of Si, with 3 N at 1.83 to 1.87 Å and 1 F at 1.84 Å. A 2-fold site of O is empty, 1.07 Å from the F and 1.46 Å from the Al. Those two atoms are 1.84 Å apart. Its largest moments, in μB, are 0.43 on Si, 0.16 on F and 0.12 on Al.", "energy_eV": {"HSE06": -136.408}, "of_which_Kumagai_Oba_correction_eV": 0.261}, {"method": "HSE06", "charge": -2, "stable_for_fermi_levels_eV": [4.89, 6.61], "net_spin_μB": 0, "structure": "One F lies between the sites, with 1 Al at 1.80 Å, 3 Si at 2.48 to 3.19 Å, 7 N at 2.60 to 3.19 Å and 1 O at 2.64 Å. One Al lies 0.49 Å from a 4-fold site of Si, with 1 F at 1.80 Å, 3 N at 1.90 to 2.04 Å and 1 Si at 2.49 Å. A 2-fold site of O is empty, 1.61 Å from the F and 1.19 Å from the Al. Those two atoms are 1.80 Å apart.", "energy_eV": {"HSE06": -132.275}, "of_which_Kumagai_Oba_correction_eV": 1.053, "nearest_atoms": ["F -0.20 1.00 -0.33", "Al 0.67 -0.54 0.02", "Si -1.80 -0.84 0.11", "N 1.36 -0.90 -1.72", "N 2.06 0.48 0.85", "N 1.37 -2.29 0.80"], "next_state_found": {"method": "HSE06", "higher_by_eV": {"HSE06": 0.16}, "net_spin_μB": 0, "structure": "One Al lies 0.44 Å from a 4-fold site of Si, with 1 F at 1.87 Å, 3 N at 1.91 to 1.96 Å and 1 Si at 2.48 Å. One F lies between the sites, with 1 Al at 1.87 Å, 4 Si at 2.38 to 2.83 Å, 6 N at 2.54 to 2.98 Å and 1 O at 2.68 Å. A 2-fold site of O is empty, 1.19 Å from the Al and 1.46 Å from the F. Those two atoms are 1.87 Å apart."}}, {"method": "HSE06", "charge": -3, "stable_for_fermi_levels_eV": null, "net_spin_μB": 1, "structure": "One F lies between the sites, with 1 Al at 1.81 Å, 4 Si at 2.55 to 3.27 Å, 6 N at 2.55 to 3.22 Å and 1 O at 2.67 Å. One Al lies 0.51 Å from a 4-fold site of Si, with 1 F at 1.81 Å, 3 N at 1.93 to 2.05 Å and 1 Si at 2.38 Å. A 2-fold site of O is empty, 1.66 Å from the F and 1.15 Å from the Al. Those two atoms are 1.81 Å apart. Its largest moments, in μB, are 0.31 on Si.", "energy_eV": {"HSE06": -124.73}, "of_which_Kumagai_Oba_correction_eV": 2.318}], "search": {"charges_tried": [-4, -3, -2, -1, 0, 1, 2], "r2SCAN_relaxations_in_the_small_cell": 282, "r2SCAN_relaxations_in_the_main_cell": 31, "HSE06_relaxations": 17}, "host_crystal": {"lattice": "relaxed in r²SCAN", "primitive_cell_Å": ["0.0000 0.0000 4.8561", "4.4422 2.7507 0.0000", "-4.4422 2.7507 0.0000"], "atoms_Å": ["Si -2.8714 3.5795 4.8557", "Si 2.8714 1.9219 2.4276", "Si 2.8714 3.5795 4.8557", "Si -2.8714 1.9219 2.4276", "O 0.0000 1.1598 0.2482", "O 0.0000 4.3416 2.6763", "N -2.5025 3.4336 3.1812", "N 2.5025 2.0679 0.7531", "N 2.5025 3.4336 3.1812", "N -2.5025 2.0679 0.7531"], "static_permittivity_in_r2SCAN_xx_yy_zz": [5.3, 6.1, 6.4], "supercells": {"small": {"atoms": 80, "nearest_image_Å": 10.4}, "main": {"atoms": 160, "nearest_image_Å": 13.5, "matrix": [[-2, 2, 1], [-2, -2, -1], [0, -2, 1]], "k_point": [0.23, 0.27, -0.25]}, "large": {"atoms": 320, "nearest_image_Å": 17.2}}}, "notes_on_the_results": {"notes_with_values_in_HSE06_unless_they_name_another_method": ["F_O(0) has more of the host's atoms off their sites than at +1, so its further carriers may be held by the rearranged host as much as by the defect.", "As the cell gives it, F_O would also take the charge -2 within 0.3 eV of the conduction band. That isn't counted, as those electrons may be the host's own, and so may those of any level as near to that band."]}, "run_times": ["search of many r²SCAN relaxations, four at a time, in the small cell, 10 runs (80 atoms): 544 to 1,247 s each on 16 vCPUs (AMD EPYC).", "r²SCAN relaxation, in the main cell, 37 runs: 28 to 153 s each on 8 vCPUs (AMD EPYC, Intel Xeon).", "HSE06 band edges, in the primitive cell (10 atoms): 25 s on 32 vCPUs (AMD EPYC).", "r²SCAN band edges, in the primitive cell, 2 runs (10 atoms): 5 to 22 s each on 32 vCPUs (AMD EPYC).", "HSE06 relaxation, in the main cell, 18 runs: 6 to 14 s each on one H100.", "r²SCAN relaxation, in the large cell, 3 runs: 4 to 6 s each on one H100.", "PBE0 relaxation, in the main cell, 4 runs: 5 to 9 s each on one H100.", "PBE0 band edges, in the primitive cell (10 atoms): 18 s on 32 vCPUs (AMD EPYC)."]}